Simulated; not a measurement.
{"formula": "La11Rh4In9", "space_group": "Cmmm", "property": "relaxed structure and formation energy", "method": {"name": "r²SCAN", "program": "dft", "known_error": "On alloys and other crystals with few anions or none in our tests, it missed measured formation enthalpies by 0.05 eV per atom and volumes by 1.5% on average. Its competing phases and elements may have used any of our builds. Put on one zero, their energies agreed within 0.13 meV per atom in nine of ten, but about one magnetic run in fifty ended in another state."}, "notes": ["A learned potential took the relaxation's first steps, and DFT finished it. No distortion of lower symmetry was looked for, except any that an order of spins or orbitals brings, so the crystal may be unstable against one.", "The hull is built from a list of measured and predicted phases of these elements, in the same method. Most of those were relaxed by a learned potential and then loosely by DFT, which in a few left the potential's cell as it was.", "In our tests the cohesive energies of 22 transition metals missed by 0.4 eV per atom on average, and a compound carries its elements' errors in proportion.", "The states at the Fermi level are averaged over about 0.1 eV.", "A label such as La1 counts that element's sites, in the structure's order.", "The formation energy is relative to double hcp La, fcc Rh and tetragonal In.", "Our list of phases has no other structure of this formula, so none was compared."], "values": {"formation_energy_eV_per_atom": -0.757, "energy_above_hull_meV_per_atom": 0, "cohesive_energy_eV_per_atom": 4.36, "band_gap_eV": 0.0, "states_at_fermi_level_per_eV_per_atom": 0.7, "unenhanced_sommerfeld_coefficient_mJ_per_K2_per_mol_of_atoms": 1.66, "density_g_per_cm3": 7.39, "volume_Å3_per_atom": 27.83, "magnetic_order": "none", "dimensions_of_bonding": 3, "is_polar": false, "nearest_neighbours_Å": {"La–Rh": 2.83, "Rh–In": 3.0, "La–In": 3.35}, "neighbours": {"La1": "8 In at 3.38 Å and 4 La (2 at 3.64 and 2 at 3.91 Å) [cuboctahedron]", "La2": "4 Rh at 3.09 Å, 6 In (2 at 3.44 and 4 at 3.50 Å) and 6 La (2 at 3.91, 2 at 3.95 and 2 at 3.98 Å)", "La3": "8 In (4 at 3.41 and 4 at 3.67 Å) and 5 La (1 at 3.64, 2 at 3.76 and 2 at 3.91 Å)", "La4": "4 Rh at 3.13 Å, 6 In (2 at 3.42 and 4 at 3.50 Å) and 6 La (2 at 3.91, 2 at 3.96 and 2 at 3.98 Å)", "La5": "2 Rh at 2.83 Å (87° apart), 6 In (2 at 3.35, 2 at 3.37 and 2 at 3.68 Å) and 6 La at 3.62 to 3.96 Å", "Rh": "6 La (2 at 2.83, 2 at 3.09 and 2 at 3.13 Å) and 3 In (1 at 3.00, 1 at 3.07 and 1 at 3.36 Å)", "In1": "4 Rh at 3.36 Å and 8 La (4 at 3.42 and 4 at 3.44 Å)", "In2 and In3": "1 In at 3.01 to 3.07 Å, 1 Rh at 3.00 to 3.07 Å and 8 La at 3.35 to 3.68 Å"}, "shortest_distances_of_other_pairs_Å": {"Rh–Rh": 3.91}, "lowest_mixture_of_other_formulas": [{"formula": "LaIn", "space_group": "I4/mmm", "share_of_atoms": 0.5, "formation_energy_eV_per_atom": -0.66, "structure_is_from": "our own calculations"}, {"formula": "La3Rh2In3", "space_group": "C2/m", "share_of_atoms": 0.333, "formation_energy_eV_per_atom": -0.792, "structure_is_from": "OQMD"}, {"formula": "LaRh", "space_group": "P6_3/mmc", "share_of_atoms": 0.167, "formation_energy_eV_per_atom": -0.812, "structure_is_from": "Alexandria"}], "energy_above_that_mixture_meV_per_atom": -27}, "structure": {"cell": {"a": 15.169, "b": 22.534, "c": 3.909}, "sites": [["La", "2a", 0, 0, 0], ["La", "4g", 0.3137, 0, 0], ["La", "4i", 0, 0.1614, 0], ["La", "4i", 0, 0.3754, 0], ["La", "8p", 0.2478, 0.1697, 0], ["Rh", "8q", 0.1584, 0.3956, 0.5], ["In", "2c", 0.5, 0, 0.5], ["In", "8q", 0.0994, 0.2655, 0.5], ["In", "8q", 0.1512, 0.0682, 0.5]], "relaxed_in": "r²SCAN", "before_relaxation": {"source": "a calculated one from the Alexandria database", "space_group": "Cmmm", "cell": {"a": 15.193, "b": 22.581, "c": 3.898}, "sites": [["La", "2a", 0, 0, 0], ["La", "4g", 0.3136, 0, 0], ["La", "4i", 0, 0.1608, 0], ["La", "4i", 0, 0.3746, 0], ["La", "8p", 0.2477, 0.1703, 0], ["Rh", "8q", 0.1558, 0.3969, 0.5], ["In", "2c", 0.5, 0, 0.5], ["In", "8q", 0.1005, 0.2642, 0.5], ["In", "8q", 0.1501, 0.0691, 0.5]]}}, "notes_on_the_results": {"notes": ["The relaxed crystal is itself among the listed phases, one from Alexandria.", "No lower state came from starting with parallel or opposed spins."]}, "run_times": {"relaxation_and_ground_state": ["The learned potential PET-MAD, first guess at the structure, which DFT may not use (24 atoms): 13 s on 4 vCPUs (AMD EPYC).", "r²SCAN single point, 13 runs: from 33 s (24 atoms, 64 k-points, light settings) to 6.3 min (48 atoms, 28 k-points, spin-polarised, light settings) on 4 vCPUs, summing to 30 min.", "r²SCAN relaxation (24 atoms, 64 k-points, 6 steps): 30 s on 16 vCPUs (Intel Xeon).", "r²SCAN single point with band energies (24 atoms, 90 k-points, bands at 72 k-points): 2.4 min on 4 vCPUs (Intel Xeon 6975P-C).", "Together these used 2.3 vCPU-hours."]}}